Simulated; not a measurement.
{"formula": "CdPH", "space_group": "Ama2", "property": "Bader charges", "method": {"name": "r²SCAN, with Bader's analysis of the density", "program": "our DFT code", "known_error": "In our tests on over 100 crystals, our DFT code's and VASP's mean charges of an element differed by 0.01 e in the median, and by about 0.3 e at most, in perchlorates, where our DFT code's match a calculation with all the electrons."}, "notes": ["A Bader charge is not an oxidation state: in a salt it's usually smaller, and in an alloy it also counts how the atoms share the space.", "Our own script averages the atoms' charges, and gives any maximum of the density on a bond between two like atoms of a non-metal or metalloid to those atoms."], "caution": "The crystal's structure or ground state is in some doubt; see the notes after the results.", "structure": {"cell": {"a": 6.6, "b": 5.774, "c": 5.815}, "sites": [["Cd", "4a", 0, 0, 0], ["P", "4b", 0.25, 0.2201, 0.2909], ["H", "4b", 0.25, 0.0458, 0.4631]], "relaxed_in": "r²SCAN", "starting_structure": "a calculated one from the Alexandria database"}, "values": {"mean_charges_e": {"Cd": 0.69, "P": -0.17, "H": -0.51}, "mean_basin_volumes_Å3": {"Cd": 22.1, "P": 23.9, "H": 9.5}}, "ground_state": {"method": "r²SCAN", "program": "our DFT code", "energy_above_hull_meV_per_atom": 20, "magnetic_order": "none"}, "notes_on_the_results": {"notes": ["The remaining notes are on the crystal's structure and ground state.", "In r²SCAN, a gap as narrow as this crystal's is often half the real one, or less."]}, "run_times": {"this_property": ["Our DFT code, r²SCAN single point with Bader charges (6 atoms, 392 k-points): 31 s on 4 vCPUs (Intel Xeon)."]}}